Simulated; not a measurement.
{"formula": "NaGaOS", "space_group": "Pmc2_1", "property": "refractive index and optical absorption", "method": {"name": "r²SCAN by independent particles, moved to HSE06's gap, without excitons, local fields, phonons or spin–orbit coupling", "program": "our DFT code", "known_error": "In our tests on 54 crystals with direct gaps over 1.2 eV, it missed the refractive index measured below the gap by 3% on average, while Abbe numbers were about a quarter too high, and absorption near the edge was often only half the measured."}, "notes": ["The remaining notes are on the crystal's structure and ground state.", "The gap in r²SCAN is typically 20 to 30% too narrow, by our tests."], "structure": {"cell": {"a": 3.657, "b": 7.138, "c": 5.587}, "sites": [["Na", "2a", 0, 0.2047, 0], ["Ga", "2b", 0.5, 0.3802, 0.4172], ["O", "2b", 0.5, 0.3993, 0.0852], ["S", "2a", 0, 0.2003, 0.5093]], "relaxed_in": "r²SCAN", "starting_structure": "a calculated one from the Open Quantum Materials Database"}, "values": {"refractive_index_at_long_wavelengths": 1.89, "electronic_permittivity": 3.57, "refractive_index_at_589_nm": 1.94, "refractive_index_at_589_nm_by_polarisation": {"along a": 2.06, "along b": 1.91, "along c": 1.85}, "birefringence_at_long_wavelengths": 0.18, "birefringence_at_589_nm": 0.209, "abbe_number": 25, "onset_of_direct_absorption_at_1_per_μm_eV": 4.19, "onset_above_band_gap_eV": 0.12, "onset_of_direct_absorption_at_10_per_μm_eV": 4.86, "direct_absorption_at_589_nm_per_μm": 0, "efficiency_of_an_ideal_solar_cell_0.5_μm_thick_by_direct_absorption_percent": 0.0}, "ground_state": {"method": "r²SCAN", "program": "our DFT code", "energy_above_hull_meV_per_atom": 0, "magnetic_order": "none"}, "repeats": [{"of": "an absorption spectrum", "report": ["Optical spectrum by independent particles, in VASP with r²SCAN, on the structure that r²SCAN relaxed in our DFT code, without excitons, local fields, phonons or spin–orbit coupling. It takes from our DFT code what the highest bands add to ε₁. VASP's own direct gap at our DFT code's k-point is 3.46 eV, against 3.47 in our DFT code. VASP's spectrum is moved to the first run's gaps in HSE06, which weren't repeated here. VASP's usual k-meshes left some of the spectrum's values unsettled, so they are all from a denser run.", "It gives: Kane energy of the transition across the least direct gap, 4.06 eV; absorption coefficient at 589 nm, 0.00 per μm; spread of the onset of absorption between polarisations, 0.30 eV; refractive index at 589 nm, 1.95; birefringence at 589 nm, 0.209; electronic permittivity by independent particles, 3.59; Abbe number, 25.1; long-wave birefringence by independent particles, 0.180; limiting solar efficiency of a film 500 nm thick, 0.0%.", "What follows moves so much on a coarser k-mesh that VASP's result doesn't count as converged, and so it is set aside: photon energy at which absorption reaches 1 per μm, 4.25 eV (4.30 eV on the coarser); height of the onset of absorption above the band gap, 0.18 eV (0.23 eV on the coarser)."]}], "notes_on_the_results": {"notes": ["Every transition is moved up by 0.69 eV, which makes the least direct gap 4.16 eV, as in HSE06. The band gap in HSE06 is 4.07 eV, and without phonons nothing is absorbed between the two.", "The transition across r²SCAN's least direct gap, at Γ, is allowed: its Kane energy 2|p|²/m is 4.05 eV, as a mean over polarisations (12 along a, 0.00 along b and 0.00 along c). Another strong transition lies only 0.14 eV higher, and isn't counted.", "Some polarisation reaches 1 per μm at 4.16 eV, and at 4.47 eV all of them do, a spread of 0.31 eV. By axis, it is first reached at 4.16 eV along a, 4.47 eV along b and 4.31 eV along c.", "Up to 11 eV, the mean ε₂, smoothed by 0.1 eV, has peaks of 6.3 at 8.6 eV and 4.5 at 10.2 eV.", "The onsets share the error of HSE06's gap. In our tests on crystals other than halides to which it gave 4 to 6 eV, HSE06 missed 14 measured band gaps by 0.4 eV on average, nearly always too narrow, and 28 edges of absorption by as much, either way."]}, "run_times": {"this_property": ["Our DFT code, HSE06 single point with band energies (8 atoms, 32 k-points, bands at 2 k-points): 12 s on 16 vCPUs (AMD EPYC).", "Our DFT code, r²SCAN single point with independent-particle optics (8 atoms, 108 k-points, 64 bands, k·p interpolation between the k-points): 41 s on 4 vCPUs (Intel Xeon).", "Our DFT code, r²SCAN single point with independent-particle optics (8 atoms, 108 k-points, 1 k-point for the optics, 15 empty bands): 16 s on 4 vCPUs (Intel Xeon).", "Together these used 7.0 vCPU-minutes."]}}